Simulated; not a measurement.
{"material": "amorphous SiO₂/largely crystalline HfO₂ with an oxide layer of 75% La and 25% Ba", "family": "dipole layers between amorphous silica and largely crystalline hafnia", "design": {"dopant": "La", "codopant": "Ba", "share": 25}, "added_cations_1e14_per_cm2": {"Ba": 1.81, "La": 5.44}, "method": "Learned potentials made this structure. NEP89 quenched the two films, and PET-MAD relaxed them, and then, with every mass set to 25 u, melted the middle of the stack at 5000 K, held it at 3200 K for 4.5 ps, cooled it to 1400 K in 9 ps and then to 100 K, and relaxed it. r²SCAN at 500 eV (PAW, Γ point, dipole correction) then relaxed it for up to 12 steps, towards 0.12 eV/Å. Atoms tagged 0 stayed where the potentials put them, and those tagged 2 moved as one body. The undoped stacks' and crystalline oxides' values were calculated beforehand in the DFT code, with the same PAW files. A threshold shift is the vacuum step of a blank, which is the same stack with a layer of HfO₂, less this stack's.", "check_against_measurements": "This method missed its check: for six elements, differences between mean shifts were 0.32 V off, where 0.25 was allowed and predicting no change gives 0.44. That supports a large change's direction, and not its size. The other quantities are unchecked. No measured shift was compared for Ba.", "limits": "There is no silicon channel, gate metal or fixed charge, and the layer was put at the interface by hand. The potentials have no explicit long-range electrostatics. PET-MAD's energies favour large dipoles more than r²SCAN's do, so it probably exaggerates differences between layers. The slab's free faces can set its gap. The melt's height is fixed by an assumed volume for each oxide, which the added thickness mostly repeats.", "note": "This is one small glass. Its step scatters from glass to glass by 0.6 to 1.2 V, depending on the layer, so only the mean of many is a prediction. A state's shares are as the DFT code divides it among the atoms, and another division would give other shares.", "zero_of_the_shifts": "The blank only adds HfO₂ to HfO₂, which should shift nothing, yet its vacuum step lies 0.26 ± 0.05 V from that of the stack with no layer, for an unknown cause. So the zero of these shifts is unsure by about that much, and those from the blank were mostly more negative than the measured ones.", "threshold_shift_of_all_cells_V": {"mean": -0.888, "standard_error": 0.074, "cells": 128, "mean_from_the_stack_with_no_layer": -0.624}, "r2SCAN": {"vacuum_step_hafnia_less_silica_eV": -0.549, "slab_gap_eV": 4.365, "highest_filled_state_shares": {"O": 0.95, "Si": 0.0, "Hf": 0.02, "Ba": 0.01, "La": 0.01}, "lowest_empty_state_shares": {"O": 0.39, "Si": 0.04, "Hf": 0.12, "Ba": 0.03, "La": 0.41}, "threshold_shift_V": -1.036, "largest_force_left_eV_per_angstrom": 0.095, "dopants": {"Ba": {"effective_coordination_number": 5.01, "oxygen_bond_angstrom": 2.702, "share_of_its_oxygens_on_Si": 0.55, "share_of_its_oxygens_on_Hf": 0.64}, "La": {"effective_coordination_number": 5.83, "oxygen_bond_angstrom": 2.464, "share_of_its_oxygens_on_Si": 0.6, "share_of_its_oxygens_on_Hf": 0.5}}, "Si_O_Si_bridges": 39, "oxygens_on_one_Si": 18, "O_O_bonds": 0}, "structure_from_the_learned_potentials": {"cell_angstrom": [10.5, 10.5, 30.0], "elements": "O O Si O O O O Si O O O Si O O O Si O Si Si O O O O O O O Si O Si Si O O O Si O O Si O Si O Si O O O O Si O O Si O Si O O O O Si O O Si O O Si Si O O Si Si O Si Si O O O Hf O Hf O Hf Hf Hf Hf Hf O O O O O Hf O O O O O O O Hf O Hf O Hf O Hf O O Hf O Hf O Hf O O O Hf O O O O Hf O O O O O Hf O Hf Hf O O O Hf O Hf O O O O Hf O Hf O O O O Ba O O La La La O O La O O O La Ba O O O O La", "tags": "0111011001111001111101001101100101010000011001100000110001111011000011011112221212222212111212112221222111221211112221221212112112111111222221211111111111111111111", "positions_angstrom": [[8.967, 6.445, 8.439], [1.174, 8.996, 11.944], [0.665, 2.942, 14.646], [5.029, 6.72, 10.085], [9.405, 0.626, 8.325], [8.11, 7.099, 14.167], [9.171, 4.85, 10.524], [9.169, 3.607, 6.57], [5.308, 5.463, 5.611], [6.945, 0.946, 19.843], [0.338, 7.204, 13.623], [7.61, 8.281, 13.279], [6.256, 7.918, 12.425], [7.286, 8.563, 8.202], [1.901, 3.538, 7.852], [1.444, 10.298, 11.007], [7.572, 0.246, 10.133], [2.031, 4.314, 9.261], [9.136, 10.444, 9.725], [2.466, 9.723, 9.886], [4.008, 9.13, 7.691], [3.608, 4.739, 9.438], [6.119, 5.39, 8.044], [0.86, 5.498, 9.112], [5.483, 9.212, 10.347], [8.985, 8.866, 12.487], [3.455, 10.267, 8.687], [5.275, 6.195, 14.978], [6.051, 7.766, 10.802], [6.698, 5.622, 6.492], [3.082, 10.198, 5.53], [10.364, 0.403, 10.75], [2.336, 0.606, 7.863], [0.048, 8.708, 13.111], [7.866, 4.524, 6.145], [0.711, 2.612, 13.003], [9.377, 0.523, 6.698], [7.292, 7.122, 6.136], [1.704, 3.716, 6.249], [3.676, 7.601, 5.396], [1.979, 0.696, 6.268], [0.202, 9.932, 14.152], [7.9, 5.213, 15.864], [3.804, 6.419, 7.576], [4.608, 0.813, 9.21], [2.015, 2.655, 11.976], [5.631, 1.144, 11.616], [8.884, 2.026, 6.246], [8.414, 7.812, 9.113], [9.402, 3.874, 8.155], [4.685, 5.792, 8.767], [0.396, 0.261, 6.12], [1.652, 3.393, 10.55], [3.238, 3.418, 12.685], [2.661, 4.949, 5.686], [9.754, 5.168, 9.06], [0.123, 4.007, 5.888], [9.132, 4.703, 13.112], [6.221, 5.194, 15.81], [7.323, 9.588, 14.208], [7.565, 7.388, 10.405], [7.172, 8.71, 6.568], [8.304, 4.276, 11.787], [2.214, 1.049, 11.693], [8.358, 9.813, 6.2], [4.127, 9.036, 6.075], [3.829, 6.07, 5.993], [2.122, 2.226, 5.692], [6.295, 0.045, 15.067], [5.846, 0.297, 10.303], [5.762, 9.239, 5.902], [9.532, 8.869, 9.531], [2.443, 7.623, 15.841], [7.376, 10.033, 18.422], [0.826, 4.547, 14.864], [3.843, 9.397, 23.069], [0.342, 5.516, 24.549], [2.09, 1.56, 24.173], [6.246, 4.941, 19.331], [7.339, 4.153, 23.079], [5.585, 7.846, 20.61], [2.092, 6.813, 24.177], [9.082, 5.563, 22.598], [7.344, 7.961, 24.604], [9.079, 0.312, 22.586], [0.341, 7.958, 24.6], [0.1, 9.044, 20.91], [0.341, 4.15, 23.075], [7.356, 8.79, 21.057], [3.125, 8.237, 18.282], [5.508, 3.118, 18.896], [5.594, 8.282, 22.789], [1.999, 3.107, 19.266], [2.09, 5.562, 22.594], [2.181, 5.694, 18.419], [9.605, 5.867, 14.602], [7.339, 2.708, 24.602], [7.341, 9.399, 23.07], [9.088, 3.036, 22.786], [9.097, 7.716, 20.62], [9.09, 8.283, 22.786], [0.34, 9.398, 23.071], [7.336, 0.266, 24.544], [7.09, 3.807, 20.924], [8.505, 6.464, 17.733], [0.47, 4.292, 20.977], [9.087, 1.562, 24.172], [5.59, 3.036, 22.788], [2.107, 1.808, 20.778], [5.593, 5.565, 22.596], [4.007, 1.146, 20.394], [5.854, 5.585, 17.384], [10.484, 10.306, 19.234], [6.848, 0.313, 16.619], [3.843, 0.263, 24.542], [2.093, 3.033, 22.783], [0.342, 2.706, 24.595], [1.368, 7.333, 17.541], [5.588, 0.313, 22.584], [3.842, 7.957, 24.6], [7.443, 6.618, 19.71], [2.092, 8.283, 22.785], [1.914, 0.159, 19.609], [5.593, 6.812, 24.182], [3.604, 0.486, 17.386], [3.679, 9.959, 19.097], [5.589, 1.559, 24.172], [9.076, 1.049, 18.269], [4.001, 8.973, 20.979], [0.333, 0.265, 24.542], [5.661, 2.158, 20.66], [0.13, 1.417, 20.617], [2.231, 4.888, 20.2], [10.067, 6.725, 19.108], [3.743, 3.785, 21.026], [4.773, 6.157, 19.935], [7.338, 5.516, 24.56], [9.09, 6.813, 24.182], [3.838, 2.705, 24.602], [3.841, 4.149, 23.076], [2.088, 0.31, 22.59], [8.92, 8.998, 19.039], [3.841, 5.515, 24.551], [5.62, 9.072, 18.913], [3.494, 3.106, 17.158], [10.139, 6.607, 16.506], [0.765, 9.337, 17.571], [4.953, 7.871, 16.715], [8.954, 1.025, 13.138], [9.186, 3.015, 20.056], [8.16, 4.402, 18.337], [4.85, 9.858, 15.116], [2.15, 10.193, 15.758], [5.845, 3.647, 15.52], [6.778, 1.467, 14.395], [8.212, 2.64, 11.855], [7.867, 2.607, 16.535], [2.814, 6.103, 13.735], [7.345, 8.021, 17.203], [9.648, 2.416, 15.047], [6.752, 4.722, 11.878], [1.771, 2.056, 15.423], [5.64, 3.014, 12.851]]}, "structure_after_r2SCAN": {"cell_angstrom": [10.5, 10.5, 30.0], "elements": "O O Si O O O O Si O O O Si O O O Si O Si Si O O O O O O O Si O Si Si O O O Si O O Si O Si O Si O O O O Si O O Si O Si O O O O Si O O Si O O Si Si O O Si Si O Si Si O O O Hf O Hf O Hf Hf Hf Hf Hf O O O O O Hf O O O O O O O Hf O Hf O Hf O Hf O O Hf O Hf O Hf O O O Hf O O O O Hf O O O O O Hf O Hf Hf O O O Hf O Hf O O O O Hf O Hf O O O O Ba O O La La La O O La O O O La Ba O O O O La", "tags": "0111011001111001111101001101100101010000011001100000110001111011000011011112221212222212111212112221222111221211112221221212112112111111222221211111111111111111111", "positions_angstrom": [[8.967, 6.445, 8.439], [1.096, 9.036, 11.939], [0.468, 3.058, 14.594], [5.006, 6.749, 10.053], [9.405, 0.626, 8.325], [7.995, 7.296, 14.232], [9.157, 4.87, 10.515], [9.169, 3.607, 6.57], [5.308, 5.463, 5.611], [6.618, 1.152, 19.748], [0.172, 7.301, 13.597], [7.496, 8.41, 13.267], [6.191, 7.96, 12.394], [7.286, 8.563, 8.202], [1.901, 3.538, 7.852], [1.412, 10.338, 11.014], [7.566, 0.27, 10.135], [2.023, 4.314, 9.258], [9.122, 10.453, 9.727], [2.462, 9.763, 9.911], [4.008, 9.13, 7.691], [3.602, 4.738, 9.433], [6.119, 5.39, 8.044], [0.86, 5.498, 9.112], [5.493, 9.221, 10.299], [8.865, 8.973, 12.448], [3.455, 10.267, 8.687], [5.076, 6.37, 14.9], [6.039, 7.775, 10.78], [6.698, 5.622, 6.492], [3.082, 10.198, 5.53], [10.341, 0.441, 10.735], [2.336, 0.606, 7.863], [-0.074, 8.806, 13.081], [7.866, 4.524, 6.145], [0.568, 2.716, 12.954], [9.377, 0.523, 6.698], [7.292, 7.122, 6.136], [1.704, 3.716, 6.249], [3.676, 7.601, 5.396], [1.979, 0.696, 6.268], [0.076, 10.048, 14.093], [7.677, 5.34, 15.791], [3.804, 6.419, 7.576], [4.608, 0.813, 9.21], [1.908, 2.7, 11.986], [5.614, 1.137, 11.624], [8.884, 2.026, 6.246], [8.414, 7.812, 9.113], [9.402, 3.874, 8.155], [4.685, 5.792, 8.767], [0.396, 0.261, 6.12], [1.613, 3.39, 10.525], [3.118, 3.477, 12.7], [2.661, 4.949, 5.686], [9.754, 5.168, 9.06], [0.123, 4.007, 5.888], [8.94, 4.855, 13.08], [6.003, 5.349, 15.726], [7.148, 9.755, 14.115], [7.556, 7.39, 10.398], [7.172, 8.71, 6.568], [8.191, 4.372, 11.736], [2.148, 1.092, 11.736], [8.358, 9.813, 6.2], [4.127, 9.036, 6.075], [3.829, 6.07, 5.993], [2.122, 2.226, 5.692], [6.11, 0.182, 15.004], [5.838, 0.308, 10.305], [5.762, 9.239, 5.902], [9.522, 8.878, 9.533], [2.216, 7.716, 15.785], [7.128, 10.209, 18.377], [0.661, 4.655, 14.831], [3.587, 9.549, 23.014], [0.085, 5.668, 24.494], [1.834, 1.712, 24.118], [5.995, 5.122, 19.264], [7.082, 4.305, 23.024], [5.334, 8.016, 20.558], [1.835, 6.964, 24.122], [8.825, 5.715, 22.543], [7.087, 8.113, 24.549], [8.823, 0.464, 22.531], [0.085, 8.11, 24.545], [-0.134, 9.205, 20.849], [0.084, 4.302, 23.02], [7.097, 8.972, 21.003], [2.862, 8.512, 18.16], [5.188, 3.334, 18.84], [5.338, 8.434, 22.734], [1.782, 3.284, 19.198], [1.834, 5.714, 22.539], [1.945, 5.889, 18.379], [9.435, 5.985, 14.589], [7.082, 2.86, 24.547], [7.084, 9.551, 23.015], [8.831, 3.188, 22.731], [8.839, 7.9, 20.57], [8.834, 8.434, 22.731], [0.083, 9.55, 23.016], [7.079, 0.418, 24.489], [6.816, 3.994, 20.864], [8.261, 6.627, 17.68], [0.234, 4.412, 20.923], [8.83, 1.714, 24.117], [5.333, 3.188, 22.733], [1.821, 1.978, 20.719], [5.336, 5.717, 22.541], [3.728, 1.314, 20.413], [5.647, 5.758, 17.302], [10.237, 10.475, 19.166], [6.65, 0.446, 16.549], [3.586, 0.415, 24.488], [1.836, 3.185, 22.728], [0.085, 2.858, 24.54], [1.132, 7.508, 17.472], [5.332, 0.465, 22.529], [3.585, 8.109, 24.545], [7.184, 6.8, 19.659], [1.835, 8.435, 22.73], [1.665, 0.368, 19.492], [5.336, 6.964, 24.127], [3.43, 0.728, 17.36], [3.463, 10.183, 19.06], [5.332, 1.711, 24.118], [8.808, 1.239, 18.222], [3.739, 9.126, 20.914], [0.076, 0.417, 24.487], [5.359, 2.375, 20.596], [-0.139, 1.567, 20.552], [1.993, 5.048, 20.142], [9.8, 6.91, 19.06], [3.506, 3.959, 20.979], [4.509, 6.342, 19.849], [7.081, 5.668, 24.505], [8.833, 6.965, 24.127], [3.581, 2.857, 24.547], [3.585, 4.301, 23.022], [1.832, 0.462, 22.535], [8.663, 9.192, 19.013], [3.584, 5.667, 24.496], [5.371, 9.24, 18.857], [3.227, 3.345, 17.051], [9.918, 6.724, 16.478], [0.482, 9.491, 17.491], [4.719, 8.012, 16.69], [8.789, 1.11, 13.105], [8.914, 3.176, 19.999], [7.895, 4.555, 18.279], [4.666, 9.991, 15.058], [1.994, 10.344, 15.77], [5.605, 3.81, 15.442], [6.583, 1.616, 14.357], [8.078, 2.744, 11.829], [7.636, 2.751, 16.477], [2.626, 6.222, 13.691], [7.12, 8.19, 17.165], [9.442, 2.558, 14.974], [6.635, 4.819, 11.732], [1.553, 2.165, 15.387], [5.512, 3.116, 12.745]]}, "run_times": ["melt and quench of 2 cells with the learned potential PET-MAD, 64 runs (163 atoms): 2,052 to 6,384 s each on 4 vCPUs (AMD EPYC, Intel Xeon).", "r²SCAN relaxation, 128 runs (163 atoms): 150 to 1,364 s each on 16 vCPUs (AMD EPYC, Intel Xeon).", "HSE06 single point, 4 runs (163 atoms): 572 to 714 s each on 16 vCPUs (AMD EPYC)."]}